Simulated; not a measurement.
{"formula": "RuGa2", "space_group": "Fddd", "property": "relaxed structure and ground state", "method": {"name": "r²SCAN", "program": "dft", "in_general": "The crystal is relaxed with density functional theory in a plane-wave PAW code, using r²SCAN, a meta-GGA functional, with spin. DFT starts from a learned potential's guess (PET-MAD or PET-OMat) where that lies near the starting structure, and from the starting structure too where the guess goes far. A few collinear magnetic orders are tried wherever a moment survives, and the relaxation keeps the starting symmetry unless such an order lowers it. All this is at 0 K, for perfectly ordered crystals, without zero-point energy, spin–orbit coupling, a Hubbard U or long-range dispersion forces."}, "structure": {"origin_choice": 2, "cell": {"a": 4.726, "b": 8.186, "c": 8.682}, "sites": [["Ru", "8a", 0.125, 0.125, 0.125], ["Ga", "16f", 0.125, 0.4556, 0.125]], "relaxed_in": "r²SCAN", "starting_structure": "a calculated one from the Materials Project", "before_relaxation": {"space_group": "Fddd", "origin_choice": 2, "cell": {"a": 4.727, "b": 8.189, "c": 8.69}, "sites": [["Ru", "8a", 0.125, 0.125, 0.125], ["Ga", "16f", 0.125, 0.4559, 0.125]]}}, "values": {"volume_Å3_per_atom": 14.0, "density_g_per_cm3": 9.51, "formation_energy_eV_per_atom": -0.439, "cohesive_energy_eV_per_atom": 4.43, "band_gap_eV": 0.27, "least_direct_gap_eV": 1.13, "magnetic_order": "none"}, "notes_on_the_results": {"notes": ["Relaxed RuGa₂: space group Fddd, 6 atoms in the primitive cell, 14.00 Å³ per atom, 9.51 g/cm³", "Neighbours: Ru has 10 Ga (4 at 2.56, 2 at 2.71 and 4 at 2.74 Å) and 4 Ru at 3.21 Å. Ga has 5 Ru (2 at 2.56, 1 at 2.71 and 2 at 2.74 Å) and 5 Ga (2 at 2.58, 2 at 2.71 and 1 at 2.77 Å).", "Formation energy: −0.439 eV per atom, from hcp Ru (space group P6_3/mmc) and α-Ga (space group Cmce).", "Magnetism: no moments survive from a start with parallel spins.", "Band gap (r²SCAN): 0.27 eV, indirect, from Γ to a point near k = (0.67, 0, 0). The least direct gap is 1.13 eV, at a point near k = (0, 0, 0.56). Here k is in the reciprocal axes of the conventional cell."]}, "run_times": {"this_calculation": ["r²SCAN single point, 4 runs (6 atoms): from 5 s (162 k-points, light settings) to 8 s (8×8×8 k-mesh) on 4 vCPUs (AMD EPYC), summing to 27 s.", "r²SCAN relaxation (6 atoms, 6×6×6 k-mesh, 6 steps): 10 s on 4 vCPUs (AMD EPYC).", "r²SCAN single point with band energies, 3 runs (6 atoms, 256 k-points): from 6 s (bands at 31 k-points) to 12 s (bands at 259 k-points) on 4 vCPUs (AMD EPYC), summing to 24 s.", "Together these used 4.1 vCPU-minutes."]}}